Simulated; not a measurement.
{"formula": "Nb6RuAu", "space_group": "Pm-3", "property": "Mössbauer parameters", "of": {"nucleus": "197Au"}, "method": {"name": "r²SCAN", "program": "dft", "known_error": "In our tests on ten salts, and no alloy, its splittings missed the measured ones by 0.4 mm/s on average, and by as much where they were small."}, "notes": ["The parameters are for atoms at rest. They are calculated with harder PAW data than usual. Velocities are for the γ ray of 77.3 keV.", "The line was fitted to shifts from −1.47 to +2.45 mm/s, so one outside that range may be further off.", "The values leave out spin–orbit coupling."], "values": {"sites": {"Au": {"isomer_shift_mm_per_s": null, "quadrupole_splitting_mm_per_s": 0}}}, "structure": {"cell": {"a": 5.178}, "sites": [["Nb", "6f", 0.2449, 0, 0.5], ["Ru", "1a", 0, 0, 0], ["Au", "1b", 0.5, 0.5, 0.5]], "relaxed_in": "r²SCAN", "starting_structure": "a calculated one, made by putting other elements into a structure from the Materials Project or the Crystallography Open Database and relaxing it with the learned potential PET-OMat"}, "ground_state": {"method": "r²SCAN", "program": "dft", "energy_above_hull_meV_per_atom": 0, "magnetic_order": "none"}, "notes_on_the_results": {"notes": ["At Au the isomer shift comes out as +5.26 mm/s.", "By Löwdin's projections, Au's d orbitals hold 9.39 electrons. These counts move charge from anions to cations, so they compare only between sites with like neighbours, and to about 0.03 electron.", "The isomer shift is against a source in Pt, from the density at the nucleus by a straight line that is fitted to the measured shifts of 12 sites. It misses those by nearly a fifth of their range, so the shift isn't given as a value."]}, "run_times": {"this_property": ["r²SCAN single point with electric field gradients (8 atoms, 2,662 k-points, 800 eV cutoff): 23 s on 16 vCPUs (AMD EPYC).", "r²SCAN single point with electric field gradients (8 atoms, 1,372 k-points, 800 eV cutoff): 46 s on 4 vCPUs (AMD EPYC).", "r²SCAN single point (8 atoms, 686 k-points): 13 s on 4 vCPUs (AMD EPYC).", "Together these used 10 vCPU-minutes."]}}